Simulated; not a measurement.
{"formula": "CuC4N2H4Cl2", "space_group": "C2/m", "property": "surface energy and band edges", "of": {"face": "(1 0 0)", "termination": "2 H, with Cl at 0.17 Å beneath it as cut"}, "method": {"name": "r²SCAN+rVV10 on a slab, with HSE06 for the band edges that are marked so", "program": "dft", "known_error": "Magnets with a gap are untested, and on ten faces of other crystals ionisation energies were on average 0.8 eV too low in r²SCAN and 0.4 eV off in HSE06, and up to 1.7 and 1.1 too low."}, "notes": ["The slab was started in the crystal's magnetic order, and no other was tried at the face.", "Layers, chains or molecules can stay where the learned potential left them, with forces under the limit, so the outer atoms' moves are unsure.", "The moments are sizes, for each element's outermost atoms, however deep those lie. Each is within a sphere whose radius is about 0.4 of its atom's shortest bond, so a change in that bond at the face changes the value by that alone.", "The cut breaks no bond between nearest neighbours.", "The slab's atoms weren't shaken in DFT, so any distortion that orders the orbitals at the face may have been missed. In our tests with a U on six faces whose ions have a choice of orbitals, shaking lowered two surface energies, by 12 and 23%.", "The slab is bare and stoichiometric. A learned potential (PET-OMat) chose its cut and starting positions, from which r²SCAN+rVV10 relaxed it, with its middle held. A reconstruction may have been missed.", "The remaining notes are on the crystal's structure and ground state.", "r²SCAN binds monovalent Cu in halides too weakly against divalent Cu and the metal, by 0.3 to 0.5 eV for each Cu atom in our tests against measurement. So it makes the real CuCl, CuBr and CuI unstable, and halides with less Cu too stable.", "Without a U, the gap in r²SCAN+rVV10 of a compound with moments on an open d shell can be several times too narrow.", "r²SCAN+rVV10 can choose the wrong magnetic order, or give one to a crystal that really has none."], "structure": {"cell": {"a": 11.844, "b": 6.785, "c": 3.653, "beta": 96.85}, "sites": [["Cu", "2a", 0, 0, 0], ["C", "8j", 0.0922, 0.3979, 0.9353], ["N", "4g", 0, 0.2964, 0], ["H", "8j", 0.1664, 0.316, 0.8782], ["Cl", "4i", 0.1523, 0, 0.4487]], "relaxed_in": "r²SCAN+rVV10", "starting_structure": "a measured one from the Crystallography Open Database", "slab": {"atoms": 78, "thickness_A": 17.6, "surface_cell": {"a": 7.31, "b": 7.71, "gamma": 61.7}}}, "values": {"surface_energy_J_per_m2": 0.18, "cleavage_energy_meV_per_A2": 22.5, "ionisation_energy_eV": 6.12, "electron_affinity_eV": 4.72, "ionisation_energy_hse06_eV": 7.02, "electron_affinity_hse06_eV": 3.86, "gap_at_face_eV": 1.4, "tensile_surface_stress_averaged_over_directions_N_per_m": 0.1, "outer_atoms_move_out_from_slab_middle_A": {"H": 0.07}, "moment_within_spheres_of_topmost_atoms_μB": {"Cu": 0.61}, "their_moment_within_spheres_in_the_crystal_μB": {"Cu": 0.6}}, "ground_state": {"method": "r²SCAN+rVV10", "program": "dft", "energy_above_hull_meV_per_atom": 218, "magnetic_order": "antiferromagnetic"}, "run_times": {"this_property": ["The learned potential PET-OMat, first guess at the structure, which DFT may not use (26 atoms): 14 s on 4 vCPUs (Intel Xeon).", "The learned potential PET-OMat, screening and relaxations of candidate slabs, 5 runs: from 9 s (at most 96 atoms) to 17 min (at most 200 atoms, 7 faces) on 16 vCPUs (AMD EPYC), summing to 31 min.", "r²SCAN+rVV10 relaxation in a fixed cell, 6 runs (spin-polarised, cell with vacuum): from 39 s (78 atoms, 6 k-points, 7 steps) to 1.9 min (130 atoms, 6 k-points, 5 steps) on 16 vCPUs, summing to 7.0 min.", "r²SCAN+rVV10 single point, 12 runs (spin-polarised): from 7 s (26 atoms, 45 k-points) to 76 s (156 atoms, 6 k-points, cell with vacuum) on 16 vCPUs, summing to 5.1 min.", "r²SCAN+rVV10 single point with band energies, 4 runs (spin-polarised): from 6 s (26 atoms, 3×3×3 k-mesh, bands at 1 k-point) to 3.6 min (156 atoms, 6 k-points, bands at 17 k-points, cell with vacuum) on 16 vCPUs, summing to 8.1 min.", "HSE06 single point with band energies (26 atoms, 3×3×3 k-mesh, bands at 4 k-points, spin-polarised): 47 s on 16 vCPUs (AMD EPYC).", "HSE06 single point, 3 runs (spin-polarised, cell with vacuum): from 60 s (52 atoms, 4 k-points) to 3.5 min (78 atoms, 4 k-points) on 16 vCPUs, summing to 5.8 min.", "Together these used 15 vCPU-hours.", "These runs were for 3 cuts of its faces together."]}}